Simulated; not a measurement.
{"formula": "La4MnOS6", "space_group": "P6_3mc", "property": "infrared spectrum", "method": {"name": "r²SCAN, from the harmonic vibrations at Γ and the Born charges, with those charges from Berry phases, and with the electronic permittivity in HSE06", "program": "dft", "known_error": "In our tests of r²SCAN on 200 measured infrared and Raman lines of 41 crystals, half of the frequencies were within 1.6% and nine in ten within 7%, soft ones worst, but no intensity was compared with a measurement; none of those tests was on a magnet."}, "notes": ["By symmetry, the optical modes are 12E2, seen in Raman spectra alone; 8A1 + 11E1, seen in both Raman and infrared spectra; and 3A2 + 9B1 + 3B2, seen in neither.", "The lines are at their harmonic, transverse frequencies. Stability away from Γ wasn't calculated. Intensities are areas, averaged over directions and for a mole of the formula as it's written. A relative one has the largest as 100, and is null where symmetry forbids the line. Brackets give the direction of the field that is absorbed. Only the main shares of the kinetic energy are given. A line with no motion named may still stretch bonds.", "The remaining notes are on the crystal's structure and ground state.", "r²SCAN can choose the wrong magnetic order, or give one to a crystal that really has none."], "caution": "Some of these results are doubtful; see the notes after them.", "structure": {"cell": {"a": 9.517, "c": 6.855}, "sites": [["La", "2b", "1/3", "2/3", 0], ["La", "6c", 0.1975, 0.8025, 0.4672], ["Mn", "2a", 0, 0, 0.2804], ["O", "2b", "1/3", "2/3", 0.3459], ["S", "6c", 0.1231, 0.8769, 0.0679], ["S", "6c", 0.4693, 0.5307, 0.7453]], "relaxed_in": "r²SCAN", "starting_structure": "a measured one from the Crystallography Open Database"}, "values": {"infrared_active_lines": 19, "strongest_line_cm-1": 184, "its_intensity_km_per_mol": 2545, "total_intensity_km_per_mol": 7952, "highest_polar_longitudinal_frequency_cm-1": 405, "lines": [{"frequency_cm-1": 31, "symmetry": "E2", "relative_intensity": null, "raman_active": true, "kinetic_energy": "La 85%"}, {"frequency_cm-1": 57, "symmetry": "A2", "relative_intensity": null, "raman_active": false, "kinetic_energy": "La 93%"}, {"frequency_cm-1": 68, "symmetry": "E1 (⊥ c)", "relative_intensity": 4, "raman_active": true, "kinetic_energy": "La 82%, S 17%"}, {"frequency_cm-1": 72, "symmetry": "B2", "relative_intensity": null, "raman_active": false, "kinetic_energy": "La 96%"}, {"frequency_cm-1": 72, "symmetry": "E2", "relative_intensity": null, "raman_active": true, "kinetic_energy": "La 39%, Mn 36%, S 25%"}, {"frequency_cm-1": 75, "symmetry": "B1", "relative_intensity": null, "raman_active": false, "kinetic_energy": "La 90%"}, {"frequency_cm-1": 79, "symmetry": "A1 (∥ c)", "relative_intensity": 0, "raman_active": true, "kinetic_energy": "Mn 82%", "motion": "stretches Mn–S"}, {"frequency_cm-1": 85, "symmetry": "E2", "relative_intensity": null, "raman_active": true, "kinetic_energy": "La 84%"}, {"frequency_cm-1": 91, "symmetry": "E1 (⊥ c)", "relative_intensity": 0, "raman_active": true, "kinetic_energy": "La 66%, S 19%, Mn 15%"}, {"frequency_cm-1": 94, "symmetry": "E1 (⊥ c)", "relative_intensity": 0, "raman_active": true, "kinetic_energy": "La 71%, Mn 22%"}, {"frequency_cm-1": 104, "symmetry": "E2", "relative_intensity": null, "raman_active": true, "kinetic_energy": "La 74%"}, {"frequency_cm-1": 124, "symmetry": "B1", "relative_intensity": null, "raman_active": false, "kinetic_energy": "Mn 74%, La 16%", "motion": "stretches Mn–S"}, {"frequency_cm-1": 131, "symmetry": "E2", "relative_intensity": null, "raman_active": true, "kinetic_energy": "La 61%, S 21%, Mn 17%"}, {"frequency_cm-1": 146, "symmetry": "E1 (⊥ c)", "relative_intensity": 19, "raman_active": true, "kinetic_energy": "S 56%, La 36%"}, {"frequency_cm-1": 147, "symmetry": "E1 (⊥ c)", "relative_intensity": 24, "raman_active": true, "kinetic_energy": "La 51%, S 40%"}, {"frequency_cm-1": 147, "symmetry": "A1 (∥ c)", "relative_intensity": 0, "raman_active": true, "kinetic_energy": "La 91%"}, {"frequency_cm-1": 162, "symmetry": "A1 (∥ c)", "relative_intensity": 62, "raman_active": true, "kinetic_energy": "S 76%, La 18%", "motion": "stretches Mn–S"}, {"frequency_cm-1": 162, "symmetry": "B1", "relative_intensity": null, "raman_active": false, "kinetic_energy": "La 96%"}, {"frequency_cm-1": 169, "symmetry": "B2", "relative_intensity": null, "raman_active": false, "kinetic_energy": "S 100%"}, {"frequency_cm-1": 176, "symmetry": "E2", "relative_intensity": null, "raman_active": true, "kinetic_energy": "S 86%"}, {"frequency_cm-1": 179, "symmetry": "A2", "relative_intensity": null, "raman_active": false, "kinetic_energy": "S 99%"}, {"frequency_cm-1": 181, "symmetry": "B1", "relative_intensity": null, "raman_active": false, "kinetic_energy": "La 63%, S 29%"}, {"frequency_cm-1": 184, "symmetry": "E1 (⊥ c)", "relative_intensity": 100, "raman_active": true, "kinetic_energy": "S 81%"}, {"frequency_cm-1": 187, "symmetry": "E2", "relative_intensity": null, "raman_active": true, "kinetic_energy": "S 87%"}, {"frequency_cm-1": 187, "symmetry": "A1 (∥ c)", "relative_intensity": 19, "raman_active": true, "kinetic_energy": "S 81%, La 17%"}, {"frequency_cm-1": 196, "symmetry": "E2", "relative_intensity": null, "raman_active": true, "kinetic_energy": "S 78%, Mn 19%"}, {"frequency_cm-1": 198, "symmetry": "E1 (⊥ c)", "relative_intensity": 0, "raman_active": true, "kinetic_energy": "S 77%, Mn 18%"}, {"frequency_cm-1": 200, "symmetry": "A1 (∥ c)", "relative_intensity": 3, "raman_active": true, "kinetic_energy": "La 84%, S 15%"}, {"frequency_cm-1": 219, "symmetry": "B1", "relative_intensity": null, "raman_active": false, "kinetic_energy": "S 81%, La 16%"}, {"frequency_cm-1": 219, "symmetry": "E2", "relative_intensity": null, "raman_active": true, "kinetic_energy": "S 79%, La 16%"}, {"frequency_cm-1": 225, "symmetry": "E2", "relative_intensity": null, "raman_active": true, "kinetic_energy": "S 84%", "motion": "stretches Mn–S"}, {"frequency_cm-1": 231, "symmetry": "A1 (∥ c)", "relative_intensity": 2, "raman_active": true, "kinetic_energy": "S 93%"}, {"frequency_cm-1": 237, "symmetry": "E1 (⊥ c)", "relative_intensity": 2, "raman_active": true, "kinetic_energy": "S 87%"}, {"frequency_cm-1": 244, "symmetry": "B1", "relative_intensity": null, "raman_active": false, "kinetic_energy": "S 89%"}, {"frequency_cm-1": 245, "symmetry": "A2", "relative_intensity": null, "raman_active": false, "kinetic_energy": "S 93%"}, {"frequency_cm-1": 248, "symmetry": "E1 (⊥ c)", "relative_intensity": 6, "raman_active": true, "kinetic_energy": "S 89%"}, {"frequency_cm-1": 256, "symmetry": "B2", "relative_intensity": null, "raman_active": false, "kinetic_energy": "S 96%"}, {"frequency_cm-1": 268, "symmetry": "E2", "relative_intensity": null, "raman_active": true, "kinetic_energy": "S 89%"}, {"frequency_cm-1": 270, "symmetry": "B1", "relative_intensity": null, "raman_active": false, "kinetic_energy": "S 90%"}, {"frequency_cm-1": 273, "symmetry": "A1 (∥ c)", "relative_intensity": 0, "raman_active": true, "kinetic_energy": "S 90%", "motion": "stretches Mn–S"}, {"frequency_cm-1": 277, "symmetry": "E1 (⊥ c)", "relative_intensity": 18, "raman_active": true, "kinetic_energy": "S 89%"}, {"frequency_cm-1": 280, "symmetry": "B1", "relative_intensity": null, "raman_active": false, "kinetic_energy": "S 78%"}, {"frequency_cm-1": 357, "symmetry": "A1 (∥ c)", "relative_intensity": 22, "raman_active": true, "kinetic_energy": "O 94%", "motion": "stretches La–O"}, {"frequency_cm-1": 363, "symmetry": "B1", "relative_intensity": null, "raman_active": false, "kinetic_energy": "O 82%, S 17%", "motion": "stretches La–O"}, {"frequency_cm-1": 374, "symmetry": "E1 (⊥ c)", "relative_intensity": 30, "raman_active": true, "kinetic_energy": "O 83%, S 15%", "motion": "stretches La–O"}, {"frequency_cm-1": 377, "symmetry": "E2", "relative_intensity": null, "raman_active": true, "kinetic_energy": "O 85%", "motion": "stretches La–O"}]}, "ground_state": {"method": "r²SCAN", "program": "dft", "energy_above_hull_meV_per_atom": 15, "magnetic_order": "antiferromagnetic"}, "notes_on_the_results": {"notes": ["The field's k-mesh was a little too coarse. So HSE06's response is corrected by half of the change that PBEsol+U shows from that mesh to a converged one, since HSE06's electronic permittivity changed by about that share in our tests. Uncorrected, the mean electronic permittivity is 6.22. In our tests HSE06's electronic permittivity was 5% below the measured one in MnO, and 7 to 25% below PBEsol+U's in four oxides.", "The Born charges, as means over directions and each element's atoms, are 4.31 for La, 2.30 for Mn, −3.39 for O and −2.69 for S.", "The remaining notes are on the crystal's structure and ground state.", "Without a U, the gap in r²SCAN of a compound with moments on an open d shell can be several times too narrow."]}, "run_times": {"this_property": ["r²SCAN finite-difference Γ-point phonons with their ground state (24 atoms, 36 k-points, spin-polarised): 14 min on 16 vCPUs (AMD EPYC).", "r²SCAN single point with Berry-phase polarisation, 19 runs (24 atoms, 45 k-points, spin-polarised): 98 s to 3.1 min each on 16 vCPUs (AMD EPYC), summing to 44 min.", "HSE06 single point (24 atoms, 12 k-points, spin-polarised): 84 s on 16 vCPUs (AMD EPYC).", "HSE06 DFPT permittivity and Born charges with their ground state (24 atoms, 12 k-points, spin-polarised): 20 min on 32 vCPUs (AMD EPYC).", "PBEsol+U single point (24 atoms, 36 k-points, spin-polarised): 37 s on 4 vCPUs (AMD EPYC).", "PBEsol+U single point (24 atoms, 96 k-points, spin-polarised): 27 s on 16 vCPUs (AMD EPYC).", "PBEsol+U single point with band energies, 2 runs (24 atoms, 96 k-points, spin-polarised): 57 s (bands at 34 k-points) and 67 s (bands at 51 k-points) on 16 vCPUs (AMD EPYC).", "PBEsol+U DFPT permittivity and Born charges with their ground state (24 atoms, 12 k-points, spin-polarised): 1.7 min on 16 vCPUs (AMD EPYC).", "PBEsol+U DFPT permittivity and Born charges with their ground state (24 atoms, 36 k-points, 6×6×6 k-mesh for the field's response in a reduced basis, spin-polarised): 4.6 min on 32 vCPUs (AMD EPYC).", "Together these used 30 vCPU-hours."]}}